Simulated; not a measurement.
{"formula": "CaFeNiAs2", "space_group": "I-4m2", "property": "magnetocrystalline anisotropy and orbital moments", "method": {"name": "r²SCAN with spin–orbit coupling, in the projected form, by second variation, summed by tetrahedra", "program": "dft", "known_error": "On 20 ferromagnetic metals in our tests, given their measured structures and orders, it had the measured easy direction for 16 and the anisotropy constant within a factor of two for 10, but another order can reverse its sign. r²SCAN has no unique form for spins that can tilt. On 60 random magnets with small cells, in the DFT code but with smearing, older PAW data and coarser k-meshes, the spin–orbit part in its multicollinear form, which we trust less, differed from the projected form's by a median of 21%, and had the other sign for 6. In the projected form, second variation came within 10% of self-consistent runs for 56 of the 58 of those that had both."}, "notes": ["In the calculated order, spins are opposed in all of the Fe–Fe pairs at 3.99 Å and in none at 5.64 Å. The real crystal's pattern can be another.", "The anisotropy is for 0 K, and includes the dipolar energy. We haven't tested the orbital moments against measurements.", "The remaining notes are on the crystal's structure and ground state.", "r²SCAN puts the magnetic metals Cr, Fe and Co too low in energy beside many of their compounds, so one that has been made can seem unstable, most of all where that element is among its competing phases.", "r²SCAN can give a metal moments that are too large, or that the real one lacks, and can choose the wrong order."], "values": {"anisotropy_constant_MJ_per_m3": -0.31, "anisotropy_energy_meV_per_magnetic_atom": -0.17, "easy_plane_at_right_angles_to": "c", "direction_is_clear_of_the_k_point_error": true, "orbital_moments_μB": {"spins along c": {"Fe": 0.049, "Ni": 0.0}, "spins along [110]": {"Fe": 0.061, "Ni": -0.006}}}, "structure": {"cell": {"a": 3.988, "c": 10.929}, "sites": [["Ca", "2a", 0, 0, 0], ["Fe", "2c", 0, 0.5, 0.25], ["Ni", "2d", 0, 0.5, 0.75], ["As", "4e", 0, 0, 0.3647]], "relaxed_in": "r²SCAN", "starting_structure": "a calculated one from the Open Quantum Materials Database"}, "ground_state": {"method": "r²SCAN", "program": "dft", "energy_above_hull_meV_per_atom": 12, "magnetic_order": "antiferromagnetic"}, "notes_on_the_results": {"notes": ["Spin–orbit coupling is added to the collinear state by second variation. In r²SCAN the spin moments within atomic spheres are Fe ±2.59 μB.", "The spins lie in the plane at right angles to c. Along c they cost 0.168 meV per magnetic atom more, so K = −0.309 MJ/m³, to within about 0.009 from the k-points and how they are summed. The order has less symmetry than the crystal, and this is for the domain whose spins are reversed by the shortest step along [1 −1 1] and kept by that along [111].", "In meV per magnetic atom, the energy along [110] less that along c is made of −0.173 from spin–orbit coupling in second variation with smearing, −0.004 from removing the smearing and +0.010 from the dipolar fields between the atoms (without a sample's shape). Half the change in each element's spin–orbit energy is Ca −0.001, Fe +0.023, Ni −0.133, As −0.057. That splits what two elements cause together equally between them, and would add up to the first part if second order were exact.", "Orbital moments are means over a site's atoms, projected on orthogonalised (Löwdin) atomic orbitals, in second variation, and positive where parallel to the atom's spin.", "The dipolar part is summed over the spin density of the run without spin–orbit coupling. It leaves out each atom's field on itself, taking an atom to be all the points that lie nearest to it.", "In its projected form, r²SCAN sees the spin density only along the direction that is being tested, so a tilt of the spins away from that direction has no exchange field.", "The finest k-mesh has 2,400 points. The directions' energies are summed on it by tetrahedra, which have no smearing but converge more slowly with the k-mesh. The density, the spin and orbital moments and the elements' shares have a Gaussian smearing of 0.1 eV. The PAW data and the cutoff, of 561 eV, are the defaults of the DFT code."]}, "run_times": {"this_property": ["r²SCAN single point (10 atoms, 300 k-points, spin-polarised): 66 s on 4 vCPUs (Intel Xeon).", "NumPy and SciPy, dipolar sum over the spin density: 8 s on 4 vCPUs (Intel Xeon).", "r²SCAN single point with force-theorem magnetic anisotropy, continued from the converged state (10 atoms, 300 k-points, 2,400-point k-mesh for the non-self-consistent bands, spin-polarised): 20 min on 4 vCPUs (Intel Xeon).", "Together these used 86 vCPU-minutes."]}}